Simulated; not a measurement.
{"formula": "Fe4Rh15Ir", "space_group": "P4/mmm", "property": "relaxed structure and formation energy", "method": {"name": "r²SCAN", "program": "dft", "known_error": "On magnetic metals in our tests, it missed measured formation enthalpies by 0.08 eV per atom and volumes by 2% on average. Its competing phases and elements may have used any of our builds. Put on one zero, their energies agreed within 0.13 meV per atom in nine of ten, but about one magnetic run in fifty ended in another state."}, "notes": ["A learned potential took the relaxation's first steps, and DFT finished it. No distortion of lower symmetry was looked for, except any that an order of spins or orbitals brings, so the crystal may be unstable against one.", "The values with spin–orbit coupling rest on a further run, with no atom moved and the spins started along c. All the others leave it out.", "The hull is built from a list of measured and predicted phases of these elements, in the same method. Most of those were relaxed by a learned potential and then loosely by DFT, which in a few left the potential's cell as it was.", "In our tests the cohesive energies of 22 transition metals missed by 0.4 eV per atom on average, and a compound carries its elements' errors in proportion.", "The states at the Fermi level are averaged over about 0.1 eV.", "A label such as Fe1 counts that element's sites, in the structure's order.", "The formation energy is relative to ferromagnetic bcc Fe, fcc Rh and fcc Ir.", "Our list of phases has no other structure of this formula, so none was compared.", "r²SCAN puts the magnetic metals Cr, Fe and Co too low in energy beside many of their compounds, so one that has been made can seem unstable, most of all where that element is among its competing phases. In our tests, the formation energies of CoSb, Co₂P, Zr₂Co, HfCo₂, FeGe, FeSi and Cr₃Si lay about 0.1 to 0.2 eV per atom above measured ones, but those of Pt's alloys with Cr or Fe (CrPt₃, FePt, FePt₃ and Fe₃Pt) lay about as far below.", "r²SCAN can give a metal moments that are too large, or that the real one lacks, and can choose the wrong order."], "structure": {"cell": {"a": 3.786, "c": 18.908}, "sites": [["Fe", "2g", 0, 0, 0.2035], ["Fe", "2g", 0, 0, 0.4005], ["Rh", "1c", 0.5, 0.5, 0], ["Rh", "2e", 0, 0.5, 0.5], ["Rh", "2h", 0.5, 0.5, 0.201], ["Rh", "2h", 0.5, 0.5, 0.4002], ["Rh", "4i", 0, 0.5, 0.1005], ["Rh", "4i", 0, 0.5, 0.3006], ["Ir", "1a", 0, 0, 0]], "relaxed_in": "r²SCAN", "before_relaxation": {"source": "a calculated one from the Alexandria database", "space_group": "P4/mmm", "cell": {"a": 3.823, "c": 19.01}, "sites": [["Fe", "2g", 0, 0, 0.2024], ["Fe", "2g", 0, 0, 0.4005], ["Rh", "1c", 0.5, 0.5, 0], ["Rh", "2e", 0, 0.5, 0.5], ["Rh", "2h", 0.5, 0.5, 0.2007], ["Rh", "2h", 0.5, 0.5, 0.4003], ["Rh", "4i", 0, 0.5, 0.1011], ["Rh", "4i", 0, 0.5, 0.3005], ["Ir", "1a", 0, 0, 0]]}}, "values": {"formation_energy_eV_per_atom": -0.085, "energy_above_hull_meV_per_atom": 21, "cohesive_energy_eV_per_atom": 5.45, "band_gap_eV": 0.0, "states_at_fermi_level_per_eV_per_atom": 0.87, "unenhanced_sommerfeld_coefficient_mJ_per_K2_per_mol_of_atoms": 2.06, "density_g_per_cm3": 12.0, "volume_Å3_per_atom": 13.55, "magnetic_order": "antiferromagnetic", "kind_of_order_is_decided_in_this_method": true, "net_moment_μB_per_formula_unit": 0.0, "formation_energy_with_spin_orbit_eV_per_atom": -0.086, "band_gap_with_spin_orbit_eV": 0.0, "states_at_fermi_level_with_spin_orbit_per_eV_per_atom": 0.89, "dimensions_of_bonding": 3, "is_polar": false, "nearest_neighbours_Å": {"Fe–Rh": 2.64, "Rh–Rh": 2.67, "Rh–Ir": 2.68}, "neighbours": {"Fe1 and Fe2": "12 Rh at 2.64 to 2.72 Å [cuboctahedron]", "Rh1": "4 Ir at 2.68 Å and 8 Rh at 2.68 Å [cuboctahedron]", "Rh2, Rh3, Rh4 and Rh6": "4 Fe at 2.64 to 2.68 Å and 8 Rh at 2.67 to 2.68 Å [cuboctahedron]", "Rh5": "8 Rh at 2.68 Å, 2 Ir at 2.68 Å and 2 Fe at 2.72 Å [cuboctahedron]", "Ir": "12 Rh at 2.68 Å [cuboctahedron]"}, "shortest_distances_of_other_pairs_Å": {"Fe–Fe": 3.73, "Ir–Ir": 3.79, "Fe–Ir": 3.85}, "lowest_mixture_of_other_formulas": [{"formula": "FeRh7", "space_group": "Fm-3m", "share_of_atoms": 0.4, "formation_energy_eV_per_atom": -0.065, "structure_is_from": "Alexandria"}, {"formula": "FeRh6Ir", "space_group": "Fm-3m", "share_of_atoms": 0.4, "formation_energy_eV_per_atom": -0.083, "structure_is_by_analogy": true}, {"formula": "FeRh", "space_group": "Pm-3m", "share_of_atoms": 0.2, "formation_energy_eV_per_atom": -0.235, "structure_is_from": "the Materials Project"}], "energy_above_that_mixture_meV_per_atom": 21}, "run_times": {"relaxation_and_ground_state": ["The learned potential PET-OMat, first guess at the structure, which DFT may not use (20 atoms): 7 s on 4 vCPUs (AMD EPYC).", "r²SCAN single point, 2 runs (20 atoms): 36 s (36 k-points, spin-polarised) and 38 s (256 k-points, light settings) on 4 vCPUs (Intel Xeon).", "r²SCAN single point, 31 runs (spin-polarised): from 22 s (20 atoms, 256 k-points, light settings) to 2.4 min (40 atoms, 392 k-points) on 16 vCPUs, summing to 33 min.", "r²SCAN relaxation, 3 runs (spin-polarised): from 35 s (20 atoms, 144 k-points, 6 steps) to 3.0 min (40 atoms, 98 k-points, 4 steps) on 16 vCPUs (Intel Xeon), summing to 4.5 min.", "r²SCAN single point with band energies (40 atoms, 392 k-points, bands at 74 k-points, spin-polarised): 4.4 min on 16 vCPUs (Intel Xeon).", "r²SCAN single point with density of states (40 atoms, 64 k-points, 512-point k-mesh for the density of states, spin-polarised): 2.9 min on 16 vCPUs (Intel Xeon).", "r²SCAN+SOC single point with density of states (40 atoms, 64 k-points, 512-point k-mesh for the density of states): 12 min on 16 vCPUs (Intel Xeon).", "Together these used 15 vCPU-hours."]}}